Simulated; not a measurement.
{"formula": "UFe2Si2", "space_group": "I4/mmm", "property": "surface energy and work function", "of": {"face": "(1 0 1)", "terminations": ["Fe, with Si at 0.49 Å beneath it as cut", "U, with Fe at 0.92 Å beneath it as cut"]}, "method": {"name": "r²SCAN on a slab", "program": "dft", "known_error": "In our r²SCAN tests on four faces of Fe and Ni, work functions were 0.25 to 1.0 eV too low, and Fe's mean surface energy matched measurement; other magnets' are untested."}, "notes": ["The slab was started in the crystal's magnetic order, and no other was tried at the face.", "Its f electrons can settle in other orbitals than the crystal's, which isn't checked directly. In our tests that moved a metal's surface energy by about 0.1 J/m², and made an oxide's far too high.", "The surface stress is rough: in our test on one face of a metal, it went from 0.8 to 1.9 N/m with the mesh and the thickness.", "The moments are sizes, for each element's outermost atoms, however deep those lie. Each is within a sphere whose radius is about 0.4 of its atom's shortest bond, so a change in that bond at the face changes the value by that alone.", "The cut breaks 18.8 U–Fe (3.18 Å), 18.8 U–Si (3.04 Å), 9.4 Fe–Fe (2.80 Å) and 9.4 Fe–Si (2.38 Å) bonds per nm², for the two new faces together.", "The slab's two sides differ, so its energy and stress are their means, and any pair of numbers is in the order of the terminations.", "The slab is bare and stoichiometric. A learned potential (PET-OMat) chose its cut and starting positions, from which r²SCAN relaxed it, with its middle held. A reconstruction may have been missed, and no other thickness was tried.", "The values leave out spin–orbit coupling.", "The remaining notes are on the crystal's structure and ground state.", "A partly filled 5f shell has several states in r²SCAN, and a calculation can end in one that is up to 0.1 eV per atom above the lowest, with another gap and another ranking of the magnetic orders. In our tests, r²SCAN's volumes for metals with moments on uranium ran from 4% too small to 7% too large.", "DFT can miss strong correlation in the 5f bands of uranium, so the real states at the Fermi level may be quite different.", "r²SCAN can give a metal moments that are too large, or that the real one lacks, and can choose the wrong order."], "caution": "The crystal's structure or ground state is in some doubt; see the notes after the results.", "values": {"mean_surface_energy_J_per_m2": 1.97, "work_function_eV": [4.5, 2.45], "mean_tensile_surface_stress_averaged_over_directions_N_per_m": -0.6, "outer_atoms_move_out_from_slab_middle_A": [{"Fe": -0.46}, {"U": -0.21}], "moment_within_spheres_of_topmost_atoms_μB": [{"Fe": 2.47, "U": 2.07}, {"Fe": 2.36, "U": 2.53}], "their_moment_within_spheres_in_the_crystal_μB": [{"Fe": 2.53, "U": 2.26}, {"Fe": 2.53, "U": 2.26}]}, "structure": {"cell": {"a": 3.963, "c": 9.95}, "sites": [["U", "2a", 0, 0, 0], ["Fe", "4d", 0, 0.5, 0.25], ["Si", "4e", 0, 0, 0.3818]], "relaxed_in": "r²SCAN", "starting_structure": "a calculated one from the Materials Project", "slab": {"atoms": 15, "thickness_A": 11.0, "surface_cell": {"a": 3.96, "b": 5.71, "gamma": 110.3}}}, "ground_state": {"method": "r²SCAN", "program": "dft", "energy_above_hull_meV_per_atom": 0, "magnetic_order": "ferrimagnetic"}, "notes_on_the_results": {"notes": ["Another cut of this face gives 1.98 J/m².", "The remaining notes are on the crystal's structure and ground state.", "The ground state's moments on uranium are the spins alone, without the orbital moments that spin–orbit coupling brings. The real moments on uranium, and their order, may be quite different, and in many such metals they vanish."]}, "run_times": {"this_property": ["The learned potential PET-OMat, first guess at the structure, which DFT may not use (5 atoms): 8 s on 4 vCPUs (AMD EPYC).", "The learned potential PET-OMat, screening and relaxations of candidate slabs, 3 runs (at most 96 atoms): from 28 s (1 face) to 5.7 min (13 faces) on 16 vCPUs, summing to 6.6 min.", "r²SCAN relaxation in a fixed cell, 5 runs (spin-polarised, cell with vacuum): from 39 s (15 atoms, 100 k-points, 6 steps) to 3.5 min (25 atoms, 50 k-points, 11 steps) on 16 vCPUs (AMD EPYC), summing to 13 min.", "r²SCAN single point, 9 runs (spin-polarised): from 12 s (5 atoms, 14×14×14 k-mesh) to 3.9 min (30 atoms, 98 k-points, cell with vacuum) on 16 vCPUs (AMD EPYC), summing to 13 min.", "r²SCAN single point (5 atoms, 2,548 k-points, spin-polarised): 2.6 min on 4 vCPUs (AMD EPYC).", "Together these used 8.8 vCPU-hours.", "These runs were for 5 cuts of its faces together."]}}